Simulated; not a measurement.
{"formula": "SrBi2O6", "space_group": "P-31m", "property": "Raman spectrum", "method": {"name": "harmonic modes at Γ, from force constants, Born charges and Raman tensors by perturbation theory in r²SCAN, with Placzek's formula for a powder's areas at 532 nm and 300 K, off resonance", "program": "The DFT code, with our own scripts for the modes, their symmetries and their areas", "known_error": "In our tests on 40 insulators, half of 110 measured Raman lines were met within 1.4%, and nine in ten within 7%; the line of largest area was the one that is measured strongest in 8 of 10 crystals (whose spectra we took from memory), and no efficiency was set against a measured one."}, "notes": ["Strongest means of largest area. Widths aren't calculated, and a narrow line may stand taller.", "Only a few kinds of bond are examined in naming a mode's motion, so it may also stretch others.", "The vibrations are calculated without spin–orbit coupling, which can shift them with such heavy atoms.", "The remaining notes are on the crystal's structure and ground state.", "The gap in r²SCAN is typically 20 to 30% too narrow, by our tests."], "caution": "Some of these results are doubtful; see the notes after them.", "values": {"lines_allowed_by_symmetry": 6, "strongest_line_cm-1": 577, "strongest_line_percent_of_area": 82, "strongest_line_efficiency_1e-9_per_cm_per_sr": 910, "total_efficiency_1e-9_per_cm_per_sr": 1100, "lines": [{"frequency_cm-1": 174, "symmetry": "Eg", "area_percent_of_strongest": 4, "kinetic_energy_and_motion": "O 84%, Bi 16%"}, {"frequency_cm-1": 218, "symmetry": "Eg", "area_percent_of_strongest": 8, "kinetic_energy_and_motion": "Bi 81%, O 19%"}, {"frequency_cm-1": 265, "symmetry": "A1g", "area_percent_of_strongest": 2, "kinetic_energy_and_motion": "O 100%"}, {"frequency_cm-1": 427, "symmetry": "Eg", "area_percent_of_strongest": 2, "kinetic_energy_and_motion": "O 100%; stretches Bi–O"}, {"frequency_cm-1": 568, "symmetry": "Eg", "area_percent_of_strongest": 5, "kinetic_energy_and_motion": "O 97%; stretches Bi–O"}, {"frequency_cm-1": 577, "symmetry": "A1g", "area_percent_of_strongest": 100, "kinetic_energy_and_motion": "O 100%; stretches Bi–O"}], "optical_modes_by_where_symmetry_allows_them": {"Raman": "2A1g + 4Eg", "infrared": "3A2u + 4Eu", "neither Raman nor infrared": "A1u + 2A2g"}, "mean_electronic_permittivity": 4.05}, "structure": {"cell": {"a": 5.571, "c": 5.369}, "sites": [["Sr", "1a", 0, 0, 0], ["Bi", "2d", "1/3", "2/3", 0.5], ["O", "6k", 0.3706, 0, 0.2831]], "relaxed_in": "r²SCAN", "starting_structure": "a measured one from the Crystallography Open Database"}, "ground_state": {"method": "r²SCAN", "program": "dft", "energy_above_hull_meV_per_atom": 21, "magnetic_order": "none"}, "notes_on_the_results": {"notes": ["In the vibration at 577 cm⁻¹, with the largest move of an atom taken as 0.1 Å, the first-order changes of length include +0.06 Å for Bi–O (2.11 Å long) and −0.09 Å for Sr–O (2.56 Å long).", "With a least direct gap of only 2.02 eV in r²SCAN, the Raman strengths are rough, and in our test a gap of 1.2 eV gave ZnO the wrong strongest line. They grow fast as a gap narrows, so any error in the gap shows in them, and a laser of 2.33 eV that is near the real gap, or above it, gives other strengths, by resonance.", "A separate calculation of its harmonic spectrum, by frozen waves, found no imaginary mode at its own wavevectors.", "The remaining notes are on the crystal's structure and ground state.", "Learned potentials relaxed some other structures of this formula and put them higher, and DFT didn't calculate them, so one may still be lower."]}, "run_times": {"this_property": ["r²SCAN DFPT Γ-point phonons, permittivity and Born charges with their ground state (9 atoms, 5×5×5 k-mesh, further k-points of its own for the field's response): 19 s on 16 vCPUs (AMD EPYC).", "r²SCAN DFPT Raman tensors and χ⁽²⁾ with their ground state (9 atoms, 80 k-points, further k-points of its own for the field's response): 22 s on 16 vCPUs (AMD EPYC).", "Together these used 11 vCPU-minutes."]}}